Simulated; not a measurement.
{"title": "Cl* + H* → HCl(g), with both atoms from the first of two neighbouring top atoms that aren't dimerised (GeH–Cl and GeH–H) on otherwise H-covered Si(001)-2×1, with its top three layers of Ge", "sort": "recombinative desorption", "process": "epitaxy on Si from the vapour, or its doping, pretreatment or contamination", "equation": "Cl* + H* → HCl(g)", "surface": "H-covered Si(001)-2×1, with its top three layers of Ge: rows of dimers, of which one in eight is opened into two units like those of the dihydride. Each dangling bond bears H, except at the reacting site. The site is two neighbouring top atoms that aren't dimerised (Ge and Ge), of which the first bears Cl and the second H. Each also has an outer H. In this step both atoms leave the first. A later move of H from the second, which would give a monohydride dimer, wasn't sought. In the equation, * marks a group on the surface.", "series": [{"series": "recombinative desorption, as the site changes (reaction: Cl* + H* → HCl(g); crystal: Si; face: (001)-2×1; cover of the other sites: H; top layers: with its top three layers of Ge)", "what_changes": "the site", "here": "with both atoms from the first of two neighbouring top atoms that aren't dimerised (GeH–Cl and GeH–H)"}, {"series": "recombinative desorption, as the top layers change (reaction: Cl* + H* → HCl(g); crystal: Si; face: (001)-2×1; cover of the other sites: H; site: two neighbouring top atoms that aren't dimerised, of which only the first reacts)", "what_changes": "the top layers", "here": "with its top three layers of Ge, with both atoms from the first of two neighbouring top atoms that aren't dimerised (GeH–Cl and GeH–H)"}, {"series": "recombinative desorption, as the reaction changes (crystal: Si; face: (001)-2×1; cover of the other sites: H; site: two neighbouring top atoms that aren't dimerised, of which only the first reacts; top layers: with its top three layers of Ge)", "what_changes": "the reaction", "here": "Cl* + H* → HCl(g), with both atoms from the first of two neighbouring top atoms that aren't dimerised (GeH–Cl and GeH–H)"}], "method": {"slab": "The slab has 7 atomic layers, and was built at the bulk's r²SCAN+rVV10 lattice constants. Its lowest two layers are held, as is the underside's ending of H. The top's reconstruction and cover were chosen, and weren't tested against others. For this record DFT relaxed all but the 64 held atoms of the slab's 162 (Ge₄₈Si₆₄H₄₉Cl), in a periodic cell of 15.37 by 15.37 Å at 90° (2.36 nm²) that is 25 Å high.", "dft": "Plane-wave PAW DFT in our DFT code, with a cutoff of 510 eV (around which the plane waves fade out), the single k-point (0.25, 0.25), Gaussian smearing of 0.02 eV and a dipole correction. Each gas is one molecule in a box, at the same cutoff. Structures were converged on r²SCAN+rVV10's own forces, to 0.03 eV/Å unless a doubt says otherwise, by our optimiser, in which a learned potential only chooses the next point. Each energy is then a single point with a search for lower electronic states, magnetic ones included. The values in HSE06-D3(BJ), rev-vdW-DF2, RPBE and ωB97M-V are such single points on r²SCAN+rVV10's structures, and not those methods' own minima or saddles. RPBE has no dispersion term, so can put a state that dispersion binds, as it does a large adsorbed molecule, far too high.", "search": "Paths were searched with the potential PET-MAD (PET-MAD-S 1.6, learned from r²SCAN without spin), with D3(BJ) added. From 1 choice of reacting atoms it relaxed 96 poses with the bonds half made, tried to climb from 2 of them to saddles, and drove the bonds from 10 other starts, and found 11 paths, repeats included. One of the lowest paths was then tried in DFT. Each saddle has a negative curvature in DFT, and was followed down on both sides. A lower path, or another reaction altogether, may exist.", "clusters": "A value “on a cluster” is the slab's in ωB97M-V, plus the named method's less ωB97M-V's on H11ClGe4, which is cut from each structure around the reacting atoms, with H on its 8 cut bonds. A gas is its own cluster. Those runs are our DFT code's, all-electron and scalar-relativistic, with the functionals in x2c-TZVPPall with added diffuse functions, and with no counterpoise correction. CCSD(T) is on restricted Hartree–Fock orbitals, with a frozen core and frozen natural orbitals, in x2c-TZVPPall, and MP2 adds the step to x2c-QZVPPall with diffuse functions, without extrapolating. Whatever the cluster leaves out, such as most of a molecule's binding by dispersion, stays the hybrid's. As a test of the cut, the change from r²SCAN+rVV10 to ωB97M-V in the barrier differs by 0.07 eV between cluster and slab, or 4% of that value.", "zero_point_terms": "They are harmonic, from the vibrations of 6 atoms at and around the reacting bonds, with all the others held. Each is for r²SCAN+rVV10's own states, and needn't suit a method whose value is between others.", "warnings": "The optimiser's points go through the program's interface for dynamics, which can warn of a trajectory's energy whenever the search jumps to an unrelated structure. A real change of electronic state at a given structure shows against its single point, and is then listed as a doubt."}, "known_errors": ["This sort of step missed our check against measurements. Against 6 measured barriers to the desorption of H₂ from Si, Ge and diamond, and of HCl and HBr from Ge, with zero-point terms added and the lowest of our mechanisms for each, r²SCAN+rVV10 was off by 0.33 eV on average (15% of their mean size), and too high in 4. On the same structures the error was 0.34 eV (15%) in HSE06-D3(BJ), 0.43 eV (19%) in rev-vdW-DF2, 0.49 eV (21%) in RPBE. Of 8 differences over 0.3 eV between those cases, r²SCAN+rVV10 had the right sign in 8, and was off by 0.63 eV (39%) on average. Most of the references rest on desorption peaks with an assumed prefactor, and are uncertain by about 15%. The largest misses, on diamond, are each for one mechanism. ", "In 94 random steps of this kind, a second search with two to four times the tries found a path more than 0.1 eV lower, or one with no barrier, in 6, where barriers averaged 1.0 eV. Six slower ones hadn't ended, and neither search can find a mechanism that wasn't among its routes.", "On our structures, mostly of non-metals, VASP's single points repeated 133 of r²SCAN+rVV10's barriers to 0.008 eV on average (1% of their mean size), and 159 reaction energies to 0.012 eV (1%). A finer k-mesh moved such values by under 0.01 eV on average (under 1%), and by 0.17 eV at most.", "Energies are electronic ones, extrapolated to no smearing, with no zero-point, thermal or entropy terms and no spin–orbit coupling. They hold for this slab and coverage, and the slab's size wasn't varied for this case."], "reacting_bonds": {"site_and_mechanism": "both atoms leave one Ge atom", "bonds_to_form": ["H145–Cl162"], "bonds_to_break": ["Ge11–H145"], "bonds_free_to_break_or_stay": ["Ge11–Cl162"]}, "outcome": "One saddle was found on the path.", "values": [{"quantity": "barrier", "definition": "The energy of the saddle less that of the surface before the step.", "eV": {"r²SCAN+rVV10": 1.83, "CCSD(T) on a cluster": 2.1, "HSE06-D3(BJ)": 1.93, "rev-vdW-DF2": 1.57, "RPBE": 1.52, "ωB97M-V": 2.14}, "agreement": "The slab's 4 methods with dispersion span 0.57 eV, or 31% of r²SCAN+rVV10's value.", "zero_point_term_to_add_eV": {"r²SCAN+rVV10": -0.11}}, {"quantity": "reverse barrier", "definition": "The energy of the saddle less that of the path's end.", "eV": {"r²SCAN+rVV10": 0.64, "CCSD(T) on a cluster": 0.73, "HSE06-D3(BJ)": 0.75, "rev-vdW-DF2": 0.66, "RPBE": 0.84, "ωB97M-V": 0.77}, "agreement": "The slab's 4 methods with dispersion span 0.13 eV, or 20% of r²SCAN+rVV10's value.", "zero_point_term_to_add_eV": {"r²SCAN+rVV10": -0.04}}, {"quantity": "reaction energy", "definition": "The energy of the products apart less that of the surface before the step. It's negative where the step releases energy. The surface after was relaxed from this path's end, and may not be in its lowest form.", "eV": {"r²SCAN+rVV10": 1.41, "CCSD(T) on a cluster": 1.52, "HSE06-D3(BJ)": 1.42, "rev-vdW-DF2": 1.09, "RPBE": 0.72, "ωB97M-V": 1.52}, "agreement": "The slab's 4 methods with dispersion agree on the sign, and span 0.43 eV, or 30% of r²SCAN+rVV10's value. RPBE, without dispersion, has the same sign as r²SCAN+rVV10.", "zero_point_term_to_add_eV": {"r²SCAN+rVV10": -0.1}}, {"quantity": "reaction energy before anything leaves", "definition": "The energy of the path's end less that of the surface before the step.", "eV": {"r²SCAN+rVV10": 1.2, "CCSD(T) on a cluster": 1.37, "HSE06-D3(BJ)": 1.18, "rev-vdW-DF2": 0.91, "RPBE": 0.68, "ωB97M-V": 1.37}, "agreement": "The slab's 4 methods with dispersion agree on the sign, and span 0.46 eV, or 38% of r²SCAN+rVV10's value. RPBE, without dispersion, has the same sign as r²SCAN+rVV10.", "zero_point_term_to_add_eV": {"r²SCAN+rVV10": -0.07}}, {"quantity": "desorption energy of what leaves", "definition": "The energy of the products apart less that of the path's end. It includes the surface's relaxation afterwards, and no barrier to it was searched for.", "eV": {"r²SCAN+rVV10": 0.21, "CCSD(T) on a cluster": 0.15, "HSE06-D3(BJ)": 0.24, "rev-vdW-DF2": 0.18, "RPBE": 0.04, "ωB97M-V": 0.15}, "agreement": "The slab's 4 methods with dispersion agree on the sign, and span 0.09 eV, or 43% of r²SCAN+rVV10's value. RPBE, without dispersion, has the same sign as r²SCAN+rVV10.", "zero_point_term_to_add_eV": {"r²SCAN+rVV10": -0.03}}], "rate_constants": {"about": "log₁₀ of rates in s⁻¹ over one saddle at one site, by harmonic transition-state theory. Each takes its method's energies, and r²SCAN+rVV10's quantum vibrations of the atoms that the zero-point terms cover, with those under 50 cm⁻¹ raised to that. The spread is that of the methods with dispersion. It isn't the whole error, since tunnelling, other paths, anharmonic motion and the other atoms' entropy are left out. None is given where a barrier is too low for the theory, or from a molecule that the method binds by under 3kT. They haven't been checked against measurements, and aren't rates of growth or etching.", "tables": [{"of": "From the surface before the step over the saddle.", "rates": [{"celsius": 400, "log10_per_second": {"r²SCAN+rVV10": 0.6, "CCSD(T) on a cluster": -1.4, "HSE06-D3(BJ)": -0.2, "rev-vdW-DF2": 2.5, "RPBE": 2.9, "ωB97M-V": -1.7}, "spread_in_decades": 4.2}, {"celsius": 600, "log10_per_second": {"r²SCAN+rVV10": 3.6, "CCSD(T) on a cluster": 2.1, "HSE06-D3(BJ)": 3.1, "rev-vdW-DF2": 5.1, "RPBE": 5.4, "ωB97M-V": 1.9}, "spread_in_decades": 3.2}, {"celsius": 800, "log10_per_second": {"r²SCAN+rVV10": 5.6, "CCSD(T) on a cluster": 4.3, "HSE06-D3(BJ)": 5.1, "rev-vdW-DF2": 6.8, "RPBE": 7.0, "ωB97M-V": 4.1}, "spread_in_decades": 2.7}, {"celsius": 1000, "log10_per_second": {"r²SCAN+rVV10": 6.9, "CCSD(T) on a cluster": 5.8, "HSE06-D3(BJ)": 6.5, "rev-vdW-DF2": 7.9, "RPBE": 8.1, "ωB97M-V": 5.7}, "spread_in_decades": 2.2}]}, {"of": "Backwards from the path's end over the saddle. The molecule can desorb instead, so this doesn't rank gases by how readily they react.", "rates": [{"celsius": 400, "log10_per_second": {"r²SCAN+rVV10": 8.0, "CCSD(T) on a cluster": null, "HSE06-D3(BJ)": 7.1, "rev-vdW-DF2": null, "RPBE": null, "ωB97M-V": null}}]}]}, "states": {"about": "All of these are r²SCAN+rVV10's, unless a key names another method. An atom's number is its place in the cell, and a bonded neighbour is any atom within about 1.3 times the sum of the covalent radii, which at a saddle can be a mere contact. Energies count from the surface before the step, with any arriving gas far away. An imaginary wavenumber is from DFT's curvature along a direction that the optimiser's model gave, so its size is a lower limit. Stiff vibrations are the harmonic ones above 1300 cm⁻¹, of the atoms around the reacting bonds alone. Bader's charges are left out where their basins were doubtful, and on a slab with covalent bonds between like atoms, where their signs can mislead. Löwdin's are on another scale, and are too positive by the electrons that their orbitals miss, as their mean shows. A slab's gap and edges are those of the whole thin slab at its k-points, surface states and underside included, so they aren't the material's own. Those points omit Γ, so they can overstate even the slab's gap, and serve only to compare states. Where a molecule has no bound empty level, its LUMO is a state of its box. The dipole is the whole cell's, and is positive where its positive end is on top.", "in_order": [{"state": "the surface before the step", "is": "a minimum", "energy_eV": 0.0, "lengths_Å": {"H145–Cl162": 2.89, "Ge11–H145": 1.54, "Ge11–Cl162": 2.18}, "stiff_vibrations_per_cm": [2082, 2136], "bonded_neighbours_Å": {"Ge11": "H145 1.54, Cl162 2.18, Ge27 2.40, Ge23 2.40", "H145": "Ge11 1.54", "Cl162": "Ge11 2.18"}, "loewdin_charges_e": {"Ge11": 0.39, "H145": -0.05, "Cl162": -0.27, "mean of all atoms": 0.03}, "gap_eV": {"r²SCAN+rVV10": 1.79, "HSE06-D3(BJ)": 2.22}, "band_edges_from_the_vacuum_eV": {"r²SCAN+rVV10": {"highest_filled": -5.16, "lowest_empty": -3.37}, "HSE06-D3(BJ)": {"highest_filled": -5.37, "lowest_empty": -3.15}}, "dipole_e_Å": 0.05}, {"state": "the path's start", "is": "a minimum", "energy_eV": 0.0, "lengths_Å": {"H145–Cl162": 2.9, "Ge11–H145": 1.54, "Ge11–Cl162": 2.18}}, {"state": "the saddle", "is": "a saddle", "energy_eV": 1.83, "lengths_Å": {"H145–Cl162": 1.59, "Ge11–H145": 1.69, "Ge11–Cl162": 2.68}, "angles_deg": {"Ge11–H145–Cl162": 110, "Ge11–Cl162–H145": 36}, "imaginary_wavenumber_per_cm": 704, "stiff_vibrations_per_cm": [1403, 2118], "bonded_neighbours_Å": {"Ge11": "H145 1.69, Ge23 2.41, Ge27 2.41, Cl162 2.68", "H145": "Cl162 1.59, Ge11 1.69", "Cl162": "H145 1.59, Ge11 2.68"}, "loewdin_charges_e": {"Ge11": 0.18, "H145": 0.15, "Cl162": -0.27, "mean of all atoms": 0.03}, "gap_eV": {"r²SCAN+rVV10": 1.52, "HSE06-D3(BJ)": 1.94}, "dipole_e_Å": 0.01}, {"state": "the path's end", "is": "a minimum", "energy_eV": 1.2, "lengths_Å": {"H145–Cl162": 1.31, "Ge11–H145": 2.39, "Ge11–Cl162": 3.67}, "stiff_vibrations_per_cm": [1571, 2469], "bonded_neighbours_Å": {"Ge11": "H161 1.81, Ge27 2.45, Ge23 2.45", "H145": "Cl162 1.31", "Cl162": "H145 1.31"}, "loewdin_charges_e": {"Ge11": 0.03, "H145": 0.22, "Cl162": -0.23, "mean of all atoms": 0.03}, "gap_eV": {"r²SCAN+rVV10": 1.47, "HSE06-D3(BJ)": 1.95}, "dipole_e_Å": -0.13, "other_bonds_since_the_reactants": "Ge11–H161 formed"}, {"state": "the surface after the step", "is": "a minimum", "stiff_vibrations_per_cm": [1540], "bonded_neighbours_Å": {"Ge11": "H161 1.82, Ge23 2.47, Ge27 2.47"}, "loewdin_charges_e": {"Ge11": 0.05, "mean of all atoms": 0.03}, "gap_eV": {"r²SCAN+rVV10": 1.47, "HSE06-D3(BJ)": 1.95}, "band_edges_from_the_vacuum_eV": {"r²SCAN+rVV10": {"highest_filled": -5.02, "lowest_empty": -3.54}, "HSE06-D3(BJ)": {"highest_filled": -5.21, "lowest_empty": -3.26}}, "dipole_e_Å": 0.21, "other_bonds_since_the_reactants": "Ge11–H161 formed"}, {"state": "the leaving gas", "is": "a molecule of HCl", "lengths_Å": {"H145–Cl162": 1.28}, "stiff_vibrations_per_cm": [2970], "bonded_neighbours_Å": {"H145": "Cl162 1.28", "Cl162": "H145 1.28"}, "loewdin_charges_e": {"H145": 0.28, "Cl162": -0.19, "mean of all atoms": 0.05}, "homo_lumo_gap_eV": {"r²SCAN+rVV10": 7.77, "HSE06-D3(BJ)": 8.29}}]}, "structures": {"about": "Positions in Å of the reacting groups and the atoms that hold them, with the vacuum along +z. The slab is periodic in its plane, so two bonded atoms may be printed a cell apart. The minima and saddles are r²SCAN+rVV10's.", "the path's start": "Ge11 7.33 7.69 15.24; Ge23 7.74 5.73 13.91; Ge27 7.74 9.65 13.91; H145 5.84 7.69 15.61; H161 10.81 7.69 16.51; Cl162 8.26 7.69 17.22", "the saddle": "Ge11 7.02 7.69 15.21; Ge23 7.74 5.78 13.92; Ge27 7.74 9.60 13.92; H145 6.84 7.68 16.89; H161 10.60 7.69 16.43; Cl162 8.27 7.67 17.58", "the path's end": "Ge11 7.83 7.69 15.56; Ge23 7.76 5.85 13.94; Ge27 7.76 9.52 13.94; H145 8.42 7.71 17.88; H161 9.64 7.69 15.65; Cl162 9.07 7.72 19.01"}, "run_times": ["relaxations with the learned potential PET-MAD and D3(BJ) (162 atoms): 39 s on 8 vCPUs (AMD EPYC).", "search for the step's paths with the learned potential PET-MAD and D3(BJ) (162 atoms): 2,077 s on 16 vCPUs (Intel Xeon).", "r²SCAN+rVV10 relaxation in our DFT code, with the learned potential PET-MAD choosing the steps, 2 runs (160 to 162 atoms): 71 to 121 s each on 16 vCPUs (AMD EPYC).", "r²SCAN+rVV10 single point in our DFT code, with a search for lower electronic states, 6 runs (160 to 162 atoms): 154 to 2,541 s each on 16 vCPUs (AMD EPYC, Intel Xeon).", "r²SCAN+rVV10 search for saddles and their ends in our DFT code, with the learned potential PET-MAD choosing the steps (162 atoms): 822 s on 16 vCPUs (AMD EPYC).", "r²SCAN+rVV10 relaxation of a molecule in our DFT code, with the learned potential PET-MAD choosing the steps (2 atoms): 19 s on 8 vCPUs (AMD EPYC).", "r²SCAN+rVV10 single point of a molecule in our DFT code, with a search for lower electronic states (2 atoms): 23 s on 8 vCPUs (AMD EPYC).", "rev-vdW-DF2 single point of a molecule in our DFT code, with a search for lower electronic states (2 atoms): 19 s on 8 vCPUs (AMD EPYC).", "RPBE single point of a molecule in our DFT code, with a search for lower electronic states (2 atoms): 8 s on 8 vCPUs (AMD EPYC).", "HSE06-D3(BJ) single point of a molecule in our DFT code, with a search for lower electronic states (2 atoms): 18 s on 8 vCPUs (AMD EPYC).", "ωB97M-V single point of a molecule in our DFT code, with a search for lower electronic states (2 atoms): 42 s on 8 vCPUs (AMD EPYC).", "rev-vdW-DF2 single point in our DFT code, with a search for lower electronic states (162 atoms): 120 s on 16 vCPUs (AMD EPYC).", "RPBE single point in our DFT code, with a search for lower electronic states (162 atoms): 73 s on 16 vCPUs (AMD EPYC).", "HSE06-D3(BJ) single point in our DFT code, with a search for lower electronic states (162 atoms): 27 s on one H200.", "ωB97M-V single point in our DFT code, with a search for lower electronic states (162 atoms): 89 s on one H200.", "rev-vdW-DF2 single points on 3 structures in our DFT code, with a search for lower electronic states (162 atoms): 243 s on 16 vCPUs (AMD EPYC).", "RPBE single points on 3 structures in our DFT code, with a search for lower electronic states (162 atoms): 284 s on 16 vCPUs (AMD EPYC).", "HSE06-D3(BJ) single points on 3 structures in our DFT code, with a search for lower electronic states (162 atoms): 79 s on one H200.", "ωB97M-V single points on 3 structures in our DFT code, with a search for lower electronic states (162 atoms): 286 s on one H100.", "r²SCAN+rVV10 force constants by finite differences in our DFT code, 4 runs (160 to 162 atoms): 495 to 1,734 s each on 16 vCPUs (AMD EPYC, Intel Xeon).", "r²SCAN+rVV10 force constants by finite differences in our DFT code (2 atoms): 35 s on 8 vCPUs (AMD EPYC).", "single points of a molecule or a capped cluster in HSE06-D3(BJ), ωB97M-V, r²SCAN+rVV10, in a triple-zeta basis, in our DFT code, 5 runs (2 to 16 atoms): 5 to 19 s each on 8 vCPUs (AMD EPYC, Intel Xeon).", "CCSD(T) of a molecule or a capped cluster in a triple-zeta basis, with MP2 in a quadruple-zeta one, in our DFT code, 4 runs (14 to 16 atoms): 45 to 70 s each on 16 vCPUs (AMD EPYC).", "CCSD(T) of a molecule or a capped cluster in a triple-zeta basis, with MP2 in a quadruple-zeta one, in our DFT code (2 atoms): 5 s on 8 vCPUs (AMD EPYC)."]}